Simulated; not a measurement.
{"formula": "ScSb3Te6", "space_group": "R-3m", "property": "point defect", "of": {"defect": "interstitial Sc"}, "method": {"name": "r²SCAN+rVV10 supercell at one k-point, searched from several starting structures in PBEsol, corrected for its size, and set against HSE06's band edges, with the energies of the states that are stable or nearly so from a larger supercell of 120 atoms", "program": "VASP 6.6.1, with our DFT code for the band edges and the permittivity, and pydefect 0.10.1 for the correction", "known_error": "This sort of defect wasn't checked systematically, but donors' levels deeper than 0.1 eV were 0.4 eV from measured ones on average, and anion vacancies' 0.6 eV; formation energies were 0.5 eV off for Schottky and Frenkel pairs, nearly all in halides, and a like calculation of neutral oxygen vacancies was 0.8 eV off; those tests had no larger supercell."}, "notes": ["Charges from +3 to +1 were calculated, in a supercell of 60 atoms whose images lie 11.5 Å apart. There, at one mean-value k-point, away from Γ, VASP relaxed 23 defect structures with PBEsol, and then, with r²SCAN+rVV10, the best at each charge that the defect held. A relaxation stops, often at its first step in the second functional, once it is predicted to gain under 4 meV more in the first or 8 meV in the second, and that gain is counted. One that runs out of steps may have up to 50 meV left. The size correction (after Kumagai and Oba) uses a static permittivity of 17 to 76 by axis.", "The remaining notes are on the crystal's structure and ground state.", "Without spin–orbit coupling, a narrow gap in r²SCAN+rVV10 of a compound of Sb, Te, Hg or Tl can be too wide as well as too narrow."], "caution": "Some of these results are doubtful; see the notes after them.", "structure": {"cell": {"a": 8.486, "c": 31.159}, "sites": [["Sc", "6c", 0, 0, 0.3897], ["Sb", "18h", 0.166, 0.834, 0.9348], ["Te", "3a", 0, 0, 0], ["Te", "6c", 0, 0, 0.2133], ["Te", "9e", 0.5, 0, 0], ["Te", "18h", 0.1575, 0.8425, 0.5524]], "relaxed_in": "r²SCAN+rVV10", "starting_structure": "an ordered model of a disordered alloy, made by putting other elements into a structure from the Materials Project or the Crystallography Open Database and relaxing it with the learned potential PET-OMat"}, "values": {"host_band_gap_eV": 0.98, "stable_charges": [3, 2, 1, 0], "further_charges_may_be_stable": true, "transition_levels": [{"charges": "+3/+2", "above_valence_band_eV": 0.87, "below_conduction_band_eV": 0.11}, {"charges": "+2/+1", "above_valence_band_eV": 0.98, "below_conduction_band_eV": 0.0}, {"charges": "+1/0", "above_valence_band_eV": 0.98, "below_conduction_band_eV": 0.0, "kind": "shallow donor"}], "formation_energy_with_fermi_level_at_valence_band_top_eV": {"+3": 0.16, "+2": 1.03, "+1": 2.01, "0": 2.99}, "formation_energy_with_fermi_level_in_mid_gap_eV": 1.63, "growth_for_these_energies": {"favours_the_defect": "most", "chemical_potentials_from_elements_at_0_K_eV": {"Sc": -3.3}, "in_equilibrium_with": ["the phases into which the crystal would decompose, in its place", "solid Sc₂Te₃ from the Materials Project", "solid Sb₈Te₉"]}, "opposite_growth": {"chemical_potentials_from_elements_at_0_K_eV": {"Sc": -3.6}, "in_equilibrium_with": ["the phases into which the crystal would decompose, in its place", "elemental Te", "solid Sb₂Te₃ from the Materials Project"], "adds_to_formation_energy_eV": 0.3}, "unpaired_electrons": {"+3": 0, "+2": 1, "+1": 0}}, "ground_state": {"method": "r²SCAN+rVV10", "program": "our DFT code", "energy_above_hull_meV_per_atom": 8, "magnetic_order": "none"}, "notes_on_the_results": {"notes": ["Aligned by the mean electrostatic potential, HSE06's valence-band top lies 0.12 eV below r²SCAN+rVV10's, and its conduction-band bottom 0.17 eV above r²SCAN+rVV10's, whose gap is 0.69 eV with the supercell's settings. These values leave out spin–orbit coupling, which narrows the ground state's gap by 0.08 eV. Unless it is said below, a deep level stays put while those edges move, so its depth changes by that edge's shift.", "With r²SCAN+rVV10, VASP also relaxed the states that are stable or nearly so in a larger supercell, of 120 atoms whose images lie 16.6 Å apart, and corrected them likewise. That changed their energies by +0.06 eV at +3, +0.14 eV at +2 and +0.19 eV at +1. The results include those changes, while the structures and any other state's energy are the first cell's. Counting from the valence-band top, the first cell alone gave (+3/+2) at 0.79 eV; (+2/+1) at 0.93 eV; (+1/0) shallow, under 0.01 eV from the conduction-band bottom by a hydrogen-like model.", "The level (+1/0) is shallow: no supercell had that charge, and a hydrogen-like model with a calculated band mass of 0.54 free-electron masses binds it by under 0.01 eV. At a charge of +2 and +1 the electron has a wide orbital made of the band's own states, so that electron's energy is counted from the conduction-band bottom, and moves with it from r²SCAN to HSE06.", "At a charge of +3, it has 6 Te at 2.89 Å. At a charge of +2, with one unpaired electron and 40% of the atoms' spin on three Sc, it has 6 Te at 2.89 Å and 2 Sc at 3.49 Å. At a charge of +1, it has 6 Te at 2.88 to 2.91 Å and 2 Sc at 3.48 Å.", "These energies put the crystal 8 meV per atom above its competing phases of other formulas, which is within the functional's error, so it is taken as level with them, which narrows the chemical potentials' range or fixes them. From its element at 0 K, whatever else that would form, it costs 3.30 eV less.", "Where Sc has a partly filled d or f shell, its levels are less sure, since r²SCAN misplaces such a shell. No run was made at a charge of 0, so a deeper state there isn't ruled out. No run was made at a negative charge, since the search stops where PBEsol shows no level of the defect's own for more electrons, so such a state isn't ruled out.", "The charge +2 is stable by only 0.05 eV, which is within this method's error, so it may not be stable at all. Each charge's spin was chosen in PBEsol, at a k-point that splits degenerate levels, so a higher one may be the true one. Only its likeliest places were calculated, so a lower one may have been missed. Only the nearest neighbours are listed, so longer bonds may be left out."]}, "run_times": {"this_property": ["Our DFT code, r²SCAN single point (20 atoms, 16 k-points): 10 s on 4 vCPUs (AMD EPYC).", "Our DFT code, r²SCAN single point (20 atoms, 108 k-points): 12 s on 16 vCPUs (AMD EPYC).", "Our DFT code, r²SCAN single point with band energies, 2 runs (20 atoms, 49 k-points): 12 s (bands at 19 k-points) and 15 s (bands at 39 k-points) on 16 vCPUs (AMD EPYC).", "Our DFT code, r²SCAN single point with band energies (20 atoms, 36 k-points, bands at 4 k-points): 14 s on 4 vCPUs (AMD EPYC).", "Our DFT code, HSE06 single point with band energies (20 atoms, 25 k-points, bands at 4 k-points): 2.4 min on 32 vCPUs (AMD EPYC).", "Our DFT code, r²SCAN DFPT Γ-point phonons, permittivity and Born charges with their ground state (20 atoms, 49 k-points, 196-point k-mesh for the density and further k-points of its own for the field's response): 9.3 min on 16 vCPUs (AMD EPYC).", "pydefect, finite-size charge corrections, 29 runs: 2 to 3 s each on 4 vCPUs (AMD EPYC), summing to 74 s.", "Its runs, timed or not, include those on the perfect crystal, and any on an element, but not those behind its hull of competing phases."]}}